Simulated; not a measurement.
{"series": "CH3N(CH3)CHC(CH2)O*, on the clean faces of conductors", "what_changes": "the face", "about": "These values are gathered from the members' own records, and the series may have further members that aren't given here. A pair of members is compared in the methods that have both. The methods disagree on it if two put it in opposite orders, each by more than any stated margin, and it's otherwise too close to tell if one is within that margin. Signs are counted likewise. A percentage is null where the mean size is within the margin. Agreement between methods doesn't show that they're right.", "quantities": [{"quantity": "the energy of 5 CH4(g) + H2O(g) + NH3(g) → CH3N(CH3)CHC(CH2)O* + 8 H2(g), in eV", "methods_and_checks": ["Plane-wave PAW DFT. rev-vdW-DF2 made the structures and vibrations, from starts that learned potentials proposed, and r²SCAN+rVV10, optB88-vdW and RPBE are single points on those structures. optB88-vdW is close kin to rev-vdW-DF2, so their agreement shows little, and RPBE has no dispersion, so it binds large fragments too weakly. A star marks what is adsorbed. Each fragment is alone in its cell on a clean face, where a film that grows is crowded and rough. Energies are electronic, with no zero-point energy unless they say so. Against 9 binding energies of H, O and small molecules on Ru, Rh and Ir, derived from measurements, the mean absolute error was 0.33 eV (29% of the mean size) in rev-vdW-DF2, 0.49 (43%) in r²SCAN+rVV10, 0.33 (29%) in optB88-vdW and 0.29 (25%) in RPBE. In rev-vdW-DF2, all of them were too strong. RPBE's error is mostly that of NH₃ and two alkanes, which it binds too weakly or not at all. In rev-vdW-DF2, 7 differences between them of over 0.2 eV (0.61 on average) were 25% off, and 100% had the right sign. So rev-vdW-DF2 missed our pass mark (0.2 eV and 25%, with differences under 50% off and 85% right in sign). Trends between faces are barely tested. No measured case had a halogen, a precursor or a large ligand, or was on Mo or a compound."], "members": [{"member": "Cu(111)", "rev-vdW-DF2": 5.57, "r²SCAN+rVV10": 5.96, "optB88-vdW": 5.41, "RPBE": 8.02}, {"member": "NiSi(010)", "rev-vdW-DF2": 3.35, "r²SCAN+rVV10": 3.62, "optB88-vdW": 3.26, "RPBE": 5.98}, {"member": "δ-Ni₂Si(100)", "rev-vdW-DF2": 4.22, "r²SCAN+rVV10": 4.7, "optB88-vdW": 4.14, "RPBE": 6.73}], "agreement": {"margin": 0.05, "all methods but RPBE": {"on_each_member's_sign": {"agree": 3, "disagree": 0}, "on_each_pair's_order": {"agree": 3, "disagree": 0}}, "all methods": {"on_each_member's_sign": {"agree": 3, "disagree": 0}, "on_each_pair's_order": {"agree": 3, "disagree": 0}}, "r²SCAN+rVV10 against rev-vdW-DF2": {"on_each_member's_sign": {"agree": 3, "disagree": 0}, "on_each_pair's_order": {"agree": 3, "disagree": 0}, "mean_difference": 0.38, "mean_absolute_difference_as_percent_of_the_mean_size": 8.7, "mean_absolute_difference_in_changes_between_members_as_percent_of_their_mean_size": 9.5}, "optB88-vdW against rev-vdW-DF2": {"on_each_member's_sign": {"agree": 3, "disagree": 0}, "on_each_pair's_order": {"agree": 3, "disagree": 0}, "mean_difference": -0.11, "mean_absolute_difference_as_percent_of_the_mean_size": 2.5, "mean_absolute_difference_in_changes_between_members_as_percent_of_their_mean_size": 3.6}, "RPBE against rev-vdW-DF2": {"on_each_member's_sign": {"agree": 3, "disagree": 0}, "on_each_pair's_order": {"agree": 3, "disagree": 0}, "mean_difference": 2.53, "mean_absolute_difference_as_percent_of_the_mean_size": 57.8, "mean_absolute_difference_in_changes_between_members_as_percent_of_their_mean_size": 8.1}}}]}